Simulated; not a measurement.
{"formula": "Y2VGa6", "space_group": "P-3m1", "property": "magnetocrystalline anisotropy and orbital moments", "method": {"name": "r²SCAN with spin–orbit coupling, in the projected form, by second variation, summed by tetrahedra", "program": "dft", "known_error": "On 20 ferromagnetic metals in our tests, given their measured structures and orders, it had the measured easy direction for 16 and the anisotropy constant within a factor of two for 10, but another order can reverse its sign. r²SCAN has no unique form for spins that can tilt. On 60 random magnets with small cells, in the DFT code but with smearing, older PAW data and coarser k-meshes, the spin–orbit part in its multicollinear form, which we trust less, differed from the projected form's by a median of 21%, and had the other sign for 6. In the projected form, second variation came within 10% of self-consistent runs for 56 of the 58 of those that had both."}, "notes": ["The anisotropy is for 0 K, and includes the dipolar energy. We haven't tested the orbital moments against measurements.", "The remaining notes are on the crystal's structure and ground state.", "r²SCAN can give a metal moments that are too large, or that the real one lacks, and can choose the wrong order."], "caution": "The crystal's structure or ground state is in some doubt; see the notes after the results.", "structure": {"cell": {"a": 5.86, "c": 5.641}, "sites": [["Y", "2d", "1/3", "2/3", 0.1552], ["V", "1a", 0, 0, 0], ["Ga", "6i", 0.1803, 0.8197, 0.6712]], "relaxed_in": "r²SCAN", "starting_structure": "a calculated one from the Alexandria database"}, "values": {"anisotropy_constant_MJ_per_m3": 0.14, "anisotropy_energy_meV_per_magnetic_atom": 0.15, "easy_axis": "[0.50 1 0.03]", "hard_axis": "a", "direction_is_clear_of_the_k_point_error": true, "orbital_moments_μB": {"spins along [0.50 1 0.03]": {"V": -0.049}, "spins along [−0.02 −0.04 1]": {"V": -0.046}}}, "ground_state": {"method": "r²SCAN", "program": "dft", "energy_above_hull_meV_per_atom": 99, "magnetic_order": "antiferromagnetic"}, "notes_on_the_results": {"notes": ["In the calculated order, spins are opposed in all of the V–V pairs at 5.64 Å and in 2/3 at 5.86 Å. The real crystal's pattern can be another.", "Spin–orbit coupling is added to the collinear state by second variation. In r²SCAN the spin moments within atomic spheres are V ±2.08 μB.", "The easiest direction is [0.50 1 0.03]. Spins along [−0.02 −0.04 1] cost 0.147 meV per magnetic atom more, and along a, the hardest, 0.164. The barrier between the first two is K = 0.140 MJ/m³, to within about 0.008 from the k-points and how they are summed. The order has less symmetry than the crystal, and this is for the domain whose spins are reversed by the shortest step along [110] and kept by that along a.", "In meV per magnetic atom, the energy along [−0.02 −0.04 1] less that along [0.50 1 0.03] is made of +0.133 from spin–orbit coupling in second variation with smearing, +0.017 from removing the smearing and −0.004 from the dipolar fields between the atoms (without a sample's shape). Half the change in each element's spin–orbit energy is Y +0.003, V −0.003, Ga +0.133. That splits what two elements cause together equally between them, and would add up to the first part if second order were exact.", "Orbital moments are means over a site's atoms, projected on orthogonalised (Löwdin) atomic orbitals, in second variation, and positive where parallel to the atom's spin.", "The dipolar part is summed over the spin density of the run without spin–orbit coupling. It leaves out each atom's field on itself, taking an atom to be all the points that lie nearest to it. With touching spheres as the atoms, it would be −0.002 meV per magnetic atom, in place of −0.004.", "In its projected form, r²SCAN sees the spin density only along the direction that is being tested, so a tilt of the spins away from that direction has no exchange field.", "The finest k-mesh has 1,152 points. The directions' energies are summed on it by tetrahedra, which have no smearing but converge more slowly with the k-mesh. The density, the spin and orbital moments and the elements' shares have a Gaussian smearing of 0.1 eV. The PAW data and the cutoff, of 429 eV, are the defaults of the DFT code.", "The remaining notes are on the crystal's structure and ground state.", "A non-collinear magnetic order, of which none was calculated, is likely to be lower.", "In its magnetic order, a distortion strains the crystal by up to 0.3% and shifts atoms by up to 0.01 Å, which is averaged out in the structure that is given."]}, "run_times": {"this_property": ["r²SCAN single point (18 atoms, 144 k-points, spin-polarised): 53 s on 8 vCPUs (Intel Xeon).", "NumPy and SciPy, dipolar sum over the spin density: 10 s on 8 vCPUs (Intel Xeon).", "r²SCAN single point with force-theorem magnetic anisotropy, continued from the converged state (18 atoms, 144 k-points, 1,152-point k-mesh for the non-self-consistent bands, spin-polarised): 7.3 min on 8 vCPUs (Intel Xeon).", "Together these used 67 vCPU-minutes."]}}